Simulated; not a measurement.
{"formula": "Zr3N4", "space_group": "I-43d", "property": "Bader charges", "method": {"name": "r²SCAN, with Bader's analysis of the density", "program": "our DFT code", "known_error": "In our tests on over 100 crystals, our DFT code's and VASP's mean charges of an element differed by 0.01 e in the median, and by about 0.3 e at most, in perchlorates, where our DFT code's match a calculation with all the electrons."}, "notes": ["A Bader charge is not an oxidation state: in a salt it's usually smaller, and in an alloy it also counts how the atoms share the space.", "Our own script averages the atoms' charges, and gives any maximum of the density on a bond between two like atoms of a non-metal or metalloid to those atoms.", "The remaining notes are on the crystal's structure and ground state.", "The measured crystal that matches it was made under high pressure, and may be only metastable at normal pressure.", "A real form can lie above another if it is made at high pressure or temperature. DFT can also misrank two forms, as r²SCAN puts rutile above anatase, and hcp Co above bcc."], "caution": "The crystal's structure or ground state is in some doubt; see the notes after the results.", "structure": {"cell": {"a": 6.777}, "sites": [["Zr", "12a", 0.375, 0, 0.25], ["N", "16c", 0.0645, 0.0645, 0.0645]], "relaxed_in": "r²SCAN", "starting_structure": "a measured one from the Crystallography Open Database"}, "values": {"mean_charges_e": {"Zr": 2.31, "N": -1.73}, "mean_basin_volumes_Å3": {"Zr": 10.3, "N": 11.8}}, "ground_state": {"method": "r²SCAN", "program": "our DFT code", "energy_above_hull_meV_per_atom": 61, "magnetic_order": "none"}, "notes_on_the_results": {"notes": ["The remaining notes are on the crystal's structure and ground state.", "The crystal lies 61 meV per atom above another structure of this formula, one from the Materials Project in space group Pnma.", "At its size, the gap in r²SCAN is typically 20 to 40% too narrow, by our tests, and can be under half the real one."]}, "run_times": {"this_property": ["Our DFT code, r²SCAN single point with Bader charges (14 atoms, 7×7×7 k-mesh): 10 s on 4 vCPUs (AMD EPYC)."]}}